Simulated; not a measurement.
{"material": "amorphous Zn₀.₉Hf₀.₁O₀.₆₇N₀.₂₉ on Si", "family": "amorphous insulators on silicon, germanium and other cubic channels", "design": {"channel": "Si", "host": "Zn", "guest": "Hf", "share": 0.1, "nitrogen": 0.3}, "what": "one periodic stack of amorphous Zn₀.₉Hf₀.₁O₀.₆₇N₀.₂₉ and Si(001), with two interfaces", "formula": "Hf8Zn73N28O63Si88", "method": "A stack is periodic, with two abrupt interfaces on Si(001), and has no native oxide, interlayer, hydrogen or fixed charge. The insulator has just enough extra anions to take the electrons of the faces' cut bonds. The insulator was melted and quenched between the faces by the learned potential PET-MAD, with every mass set to 25 u, under restraints that keep the channel whole, its back bonds free of anions, the anions apart and the film unpolarised. Then r²SCAN relaxed it for up to about eight steps at one k-point, with the channel's inner planes held, and lined up the two sides by the potentials at their atoms. The insulator's edges are medians over 6 cells of the glass alone, which PET-MAD quenched and r²SCAN relaxed. They are from PBE0 with 1/ε∞ of exact exchange, in one snapshot of PET-MAD's zero-point and 300 K vibrations. The channel's edges are HSE06's at r²SCAN's lattice, with the valence edge raised as spin–orbit coupling raises r²SCAN's. The code is our DFT code, but for the channel's lattice and spin–orbit shift and the glass's ε∞, which are VASP's.", "check_against_measurements": {"summary": "This method failed its check, against internal photoemission from one group on 12 channels and photoemission from seven groups on silicon. Between channels, a change in the insulator's conduction edge over the channel's valence edge was 0.68 eV off (root mean square), where 0.5 was allowed and predicting no change gives 0.70. A change of insulator was 0.69 eV off for electrons, against 0.64, and 0.87 for holes, against 0.92. Without silica, both were about twice as far off as predicting no change. Against internal photoemission, the conduction edges of insulators other than silica lay 0.5 eV too low on silicon, on average, and 0.5 eV too high on germanium. Barriers for holes were 0.7 eV too high on average, and Al₂O₃'s and HfO₂'s on silicon 0.9 to 2.3 eV too high. Nine of the alloy channels weren't compared, SiGe among them. The channel's gap, which the barrier for electrons subtracts, is unchecked, as are the density, the permittivity and the bonds.", "properties": {}}, "caveats": ["The potential feels no long-range field, and it sets where the ions near the interface end up, and so the interface's dipole. Melting eight pairs again in r²SCAN moved their mean barriers by up to 0.7 eV, and the standard errors leave that out.", "A stack has a gap if r²SCAN gives it over 0.3 eV at its one k-point. The others are averaged in, and the mean is unsound if they are the majority.", "By our own rule, a cell is partly crystallised if its cations' strongest Bragg peak is over half a perfect crystal's. Glassy ones have 0.15 to 0.4 of it, and some lie between.", "The hybrid's gaps of these glasses can miss those of real films by about 2 eV either way. Silica's is 9.9 eV against a measured 8.9 (Afanas'ev and Stesmans, 2000)."], "this_stack": {"electron_barrier_ev": null, "hole_barrier_ev": null, "r2scan_gap_at_one_k_point_ev": 0.007}, "mean_of_all_stacks": {"electron_barrier_ev": null, "hole_barrier_ev": null, "percent_with_a_gap": 0.0}, "partly_crystallised": false, "strongest_bragg_peak_of_the_cations": 0.174, "mean_atom_of_the_channel_faces": {"bonds_to_insulator_anions": 2.0, "bonds_to_insulator_cations": 0.0, "bonds_along_the_face": 0.0, "share_with_under_four_bonds": 0.0}, "largest_force_left_ev_angstrom": 0.13, "quench_ps": 15.0, "structure_from_learned_potential": {"lattice_angstrom": [[10.88, 0.0, 0.0], [0.0, 10.88, 0.0], [0.0, 0.0, 34.998]], "sites_fractional": [["Si", 0.9734, 0.9776, 0.3919], ["Si", 0.2924, 0.2475, 0.3922], ["Si", 0.0386, 0.5133, 0.3963], ["Si", 0.2265, 0.7394, 0.3872], ["Si", 0.5267, 0.0044, 0.3883], ["Si", 0.7234, 0.221, 0.393], ["Si", 0.4751, 0.483, 0.3948], ["Si", 0.7772, 0.7664, 0.3886], ["Si", 0.1354, 0.3639, 0.3555], ["Si", 0.3884, 0.1179, 0.3486], ["Si", 0.1183, 0.8798, 0.3495], ["Si", 0.3759, 0.6258, 0.3524], ["Si", 0.6256, 0.3778, 0.3552], ["Si", 0.8735, 0.1253, 0.3527], ["Si", 0.6355, 0.8697, 0.3486], ["Si", 0.8871, 0.6167, 0.3532], ["Si", 0.0019, 0.251, 0.3139], ["Si", 0.2503, 0.0008, 0.3114], ["Si", 0.9988, 0.7477, 0.3112], ["Si", 0.25, 0.4971, 0.3132], ["Si", 0.5056, 0.2542, 0.3116], ["Si", 0.7526, 0.0028, 0.3108], ["Si", 0.5009, 0.7485, 0.312], ["Si", 0.7524, 0.4997, 0.3139], ["Si", 0.125, 0.125, 0.272], ["Si", 0.375, 0.375, 0.272], ["Si", 0.125, 0.625, 0.272], ["Si", 0.375, 0.875, 0.272], ["Si", 0.625, 0.125, 0.272], ["Si", 0.875, 0.375, 0.272], ["Si", 0.625, 0.625, 0.272], ["Si", 0.875, 0.875, 0.272], ["Si", 0.0, 0.0, 0.2331], ["Si", 0.25, 0.25, 0.2331], ["Si", 0.0, 0.5, 0.2331], ["Si", 0.25, 0.75, 0.2331], ["Si", 0.5, 0.0, 0.2331], ["Si", 0.75, 0.25, 0.2331], ["Si", 0.5, 0.5, 0.2331], ["Si", 0.75, 0.75, 0.2331], ["Si", 0.125, 0.375, 0.1943], ["Si", 0.375, 0.125, 0.1943], ["Si", 0.125, 0.875, 0.1943], ["Si", 0.375, 0.625, 0.1943], ["Si", 0.625, 0.375, 0.1943], ["Si", 0.875, 0.125, 0.1943], ["Si", 0.625, 0.875, 0.1943], ["Si", 0.875, 0.625, 0.1943], ["Si", 0.0, 0.25, 0.1554], ["Si", 0.25, 0.0, 0.1554], ["Si", 0.0, 0.75, 0.1554], ["Si", 0.25, 0.5, 0.1554], ["Si", 0.5, 0.25, 0.1554], ["Si", 0.75, 0.0, 0.1554], ["Si", 0.5, 0.75, 0.1554], ["Si", 0.75, 0.5, 0.1554], ["Si", 0.125, 0.125, 0.1166], ["Si", 0.375, 0.375, 0.1166], ["Si", 0.125, 0.625, 0.1166], ["Si", 0.375, 0.875, 0.1166], ["Si", 0.625, 0.125, 0.1166], ["Si", 0.875, 0.375, 0.1166], ["Si", 0.625, 0.625, 0.1166], ["Si", 0.875, 0.875, 0.1166], ["Si", 0.9928, 0.0088, 0.0781], ["Si", 0.2436, 0.2555, 0.0782], ["Si", 0.9937, 0.5075, 0.0762], ["Si", 0.2469, 0.7524, 0.0763], ["Si", 0.4985, 0.0001, 0.0762], ["Si", 0.7445, 0.2548, 0.0765], ["Si", 0.4939, 0.5031, 0.0777], ["Si", 0.7456, 0.7568, 0.0776], ["Si", 0.1226, 0.3841, 0.0382], ["Si", 0.365, 0.127, 0.0401], ["Si", 0.114, 0.8815, 0.0402], ["Si", 0.3741, 0.6284, 0.0368], ["Si", 0.6145, 0.378, 0.038], ["Si", 0.8704, 0.134, 0.0369], ["Si", 0.6226, 0.8759, 0.0358], ["Si", 0.867, 0.6362, 0.0374], ["Si", 0.0097, 0.2515, 0.9984], ["Si", 0.2104, 0.032, 0.0028], ["Si", 0.9785, 0.78, 0.9983], ["Si", 0.2717, 0.4788, 0.9984], ["Si", 0.4716, 0.2603, 0.9998], ["Si", 0.7754, 0.9814, 0.9986], ["Si", 0.5077, 0.7387, 0.9957], ["Si", 0.7111, 0.535, 0.0015], ["Zn", 0.7983, 0.348, 0.7077], ["O", 0.8675, 0.5659, 0.7523], ["Zn", 0.2217, 0.3412, 0.6722], ["Hf", 0.7013, 0.5577, 0.7823], ["O", 0.0602, 0.909, 0.6448], ["Zn", 0.3963, 0.2106, 0.472], ["N", 0.1298, 0.5874, 0.6303], ["Zn", 0.5544, 0.9437, 0.8533], ["O", 0.3285, 0.6872, 0.818], ["Zn", 0.3309, 0.3037, 0.59], ["N", 0.9995, 0.5292, 0.5341], ["O", 0.7596, 0.2611, 0.4376], ["Zn", 0.2953, 0.9771, 0.4434], ["Zn", 0.6527, 0.18, 0.9326], ["O", 0.8883, 0.0025, 0.8172], ["O", 0.231, 0.4927, 0.8693], ["O", 0.7985, 0.248, 0.5311], ["Zn", 0.5036, 0.3561, 0.7865], ["Hf", 0.4016, 0.5446, 0.8453], ["Hf", 0.6487, 0.3755, 0.8562], ["N", 0.8763, 0.879, 0.9772], ["Zn", 0.9792, 0.239, 0.6299], ["Zn", 0.4392, 0.0047, 0.9497], ["Zn", 0.3955, 0.5094, 0.4833], ["O", 0.0503, 0.2567, 0.4958], ["N", 0.2238, 0.2445, 0.9036], ["O", 0.9168, 0.3732, 0.5991], ["Zn", 0.3955, 0.2635, 0.9191], ["Zn", 0.0265, 0.6845, 0.9113], ["O", 0.639, 0.8098, 0.4964], ["O", 0.6975, 0.6985, 0.4214], ["Zn", 0.3117, 0.5652, 0.6336], ["N", 0.7235, 0.5132, 0.8936], ["Zn", 0.4425, 0.8021, 0.9059], ["O", 0.7657, 0.9214, 0.7409], ["Zn", 0.1611, 0.0443, 0.7765], ["N", 0.8637, 0.8215, 0.5738], ["Zn", 0.3686, 0.8154, 0.6821], ["Zn", 0.9419, 0.1224, 0.5186], ["Zn", 0.0808, 0.5448, 0.8414], ["Zn", 0.0754, 0.487, 0.5872], ["Zn", 0.7038, 0.1629, 0.4849], ["N", 0.2731, 0.1579, 0.4326], ["Zn", 0.0393, 0.1897, 0.7162], ["O", 0.5989, 0.0161, 0.6712], ["Zn", 0.9783, 0.7138, 0.5461], ["O", 0.138, 0.6255, 0.4003], ["O", 0.1865, 0.2037, 0.7538], ["O", 0.5344, 0.5608, 0.5142], ["N", 0.1913, 0.3609, 0.5638], ["Zn", 0.4532, 0.6011, 0.7268], ["N", 0.3455, 0.9795, 0.6655], ["Zn", 0.7405, 0.8945, 0.5376], ["O", 0.11, 0.1395, 0.9888], ["Zn", 0.7603, 0.1415, 0.5735], ["O", 0.8681, 0.4756, 0.6751], ["O", 0.879, 0.7746, 0.8922], ["O", 0.0, 0.5037, 0.9005], ["O", 0.5973, 0.6746, 0.7501], ["O", 0.0719, 0.732, 0.9647], ["Zn", 0.5221, 0.1299, 0.5484], ["O", 0.0016, 0.7687, 0.4887], ["Zn", 0.1851, 0.7881, 0.8385], ["O", 0.4329, 0.652, 0.671], ["Zn", 0.8747, 0.0482, 0.759], ["O", 0.311, 0.3579, 0.4881], ["N", 0.8736, 0.8699, 0.4087], ["Zn", 0.2627, 0.3064, 0.8551], ["Hf", 0.1467, 0.417, 0.5071], ["Zn", 0.7864, 0.4478, 0.6267], ["Zn", 0.3103, 0.0063, 0.8604], ["N", 0.5631, 0.4981, 0.8186], ["O", 0.04, 0.0063, 0.7365], ["N", 0.1869, 0.9759, 0.8257], ["O", 0.6229, 0.5024, 0.6131], ["Zn", 0.538, 0.0882, 0.7854], ["Zn", 0.5952, 0.6393, 0.6511], ["O", 0.3375, 0.3658, 0.8111], ["O", 0.6461, 0.0123, 0.5689], ["O", 0.3236, 0.7449, 0.7338], ["Zn", 0.9568, 0.5994, 0.4788], ["O", 0.1892, 0.7532, 0.8976], ["O", 0.9918, 0.034, 0.9025], ["N", 0.7382, 0.7328, 0.6664], ["O", 0.6548, 0.3001, 0.6698], ["Zn", 0.9519, 0.9652, 0.5972], ["Zn", 0.2727, 0.6688, 0.5506], ["O", 0.8196, 0.0146, 0.4964], ["N", 0.4209, 0.8221, 0.964], ["O", 0.6627, 0.4025, 0.7462], ["N", 0.0107, 0.4703, 0.4426], ["Zn", 0.1828, 0.7587, 0.4766], ["Zn", 0.9054, 0.8993, 0.4629], ["Zn", 0.8981, 0.8202, 0.8266], ["Zn", 0.7485, 0.264, 0.7795], ["Zn", 0.8438, 0.6401, 0.7011], ["Zn", 0.7688, 0.6522, 0.8664], ["Zn", 0.0311, 0.8808, 0.699], ["O", 0.8015, 0.4195, 0.815], ["O", 0.3632, 0.3905, 0.6431], ["Zn", 0.3969, 0.8036, 0.7828], ["N", 0.608, 0.628, 0.978], ["O", 0.2174, 0.5154, 0.9562], ["O", 0.4721, 0.9459, 0.4276], ["Hf", 0.8469, 0.9367, 0.9185], ["Zn", 0.1101, 0.1734, 0.4518], ["O", 0.1469, 0.7839, 0.5649], ["O", 0.2396, 0.9932, 0.9577], ["Zn", 0.0011, 0.6763, 0.7695], ["N", 0.8878, 0.2412, 0.7448], ["Zn", 0.8005, 0.7694, 0.6187], ["Zn", 0.4429, 0.0647, 0.7029], ["O", 0.3722, 0.3697, 0.9871], ["O", 0.7367, 0.0437, 0.9565], ["Zn", 0.8777, 0.4011, 0.5405], ["Zn", 0.854, 0.3986, 0.4488], ["O", 0.3823, 0.3661, 0.4044], ["Zn", 0.1089, 0.7567, 0.6194], ["O", 0.2601, 0.9126, 0.4954], ["O", 0.7903, 0.4524, 0.9712], ["Zn", 0.288, 0.6048, 0.9136], ["N", 0.0342, 0.7066, 0.8211], ["N", 0.4376, 0.975, 0.8929], ["Zn", 0.0433, 0.5126, 0.6723], ["Zn", 0.0361, 0.0188, 0.8494], ["N", 0.5198, 0.92, 0.7995], ["Zn", 0.2368, 0.8098, 0.9521], ["Zn", 0.1592, 0.9442, 0.5367], ["Zn", 0.6566, 0.8343, 0.7751], ["Zn", 0.1842, 0.0466, 0.6562], ["Zn", 0.7109, 0.1356, 0.6547], ["N", 0.5304, 0.1235, 0.4945], ["N", 0.1584, 0.4597, 0.7126], ["O", 0.7565, 0.265, 0.898], ["O", 0.0231, 0.0343, 0.4329], ["Hf", 0.2296, 0.3751, 0.7613], ["O", 0.0275, 0.7139, 0.7156], ["O", 0.8478, 0.1164, 0.6217], ["O", 0.6227, 0.1133, 0.4024], ["Hf", 0.639, 0.64, 0.4717], ["N", 0.6309, 0.2092, 0.8169], ["Zn", 0.5353, 0.3391, 0.6274], ["O", 0.781, 0.5337, 0.4814], ["Zn", 0.4614, 0.0546, 0.628], ["O", 0.3883, 0.6205, 0.5866], ["O", 0.7156, 0.9787, 0.8799], ["N", 0.0492, 0.0577, 0.5602], ["O", 0.2397, 0.5974, 0.5006], ["N", 0.4975, 0.1802, 0.9576], ["Hf", 0.8536, 0.4083, 0.9216], ["O", 0.0957, 0.4339, 0.7969], ["O", 0.985, 0.3022, 0.9548], ["Zn", 0.7481, 0.0944, 0.8393], ["Zn", 0.1369, 0.3937, 0.9207], ["Zn", 0.55, 0.9524, 0.4786], ["O", 0.2558, 0.8062, 0.4274], ["O", 0.4828, 0.3642, 0.8814], ["Zn", 0.1335, 0.1145, 0.927], ["Zn", 0.195, 0.6317, 0.7196], ["N", 0.4712, 0.1994, 0.5964], ["O", 0.7488, 0.7178, 0.8155], ["N", 0.4545, 0.6344, 0.894], ["Zn", 0.9399, 0.3983, 0.7752], ["N", 0.1086, 0.2043, 0.6646], ["Zn", 0.1229, 0.2066, 0.5635], ["Zn", 0.535, 0.5555, 0.5668], ["O", 0.4088, 0.4302, 0.7397], ["Zn", 0.6994, 0.8847, 0.6918], ["Zn", 0.5329, 0.3269, 0.7118], ["O", 0.4855, 0.1759, 0.7403], ["Zn", 0.5901, 0.5816, 0.9249], ["O", 0.5062, 0.5399, 0.4378]]}, "structure_after_r2scan": {"lattice_angstrom": [[10.88, 0.0, 0.0], [0.0, 10.88, 0.0], [0.0, 0.0, 34.998]], "sites_fractional": [["Si", 0.9728, 0.9768, 0.3914], ["Si", 0.2903, 0.2462, 0.3906], ["Si", 0.0389, 0.513, 0.3963], ["Si", 0.2273, 0.7382, 0.386], ["Si", 0.5276, 0.0058, 0.3874], ["Si", 0.7252, 0.2218, 0.3921], ["Si", 0.474, 0.4808, 0.3931], ["Si", 0.7737, 0.7662, 0.3881], ["Si", 0.1341, 0.3639, 0.3549], ["Si", 0.3874, 0.1165, 0.3475], ["Si", 0.1181, 0.8796, 0.3493], ["Si", 0.3764, 0.625, 0.3516], ["Si", 0.6264, 0.3779, 0.3547], ["Si", 0.8746, 0.1255, 0.3522], ["Si", 0.6342, 0.8698, 0.3476], ["Si", 0.8856, 0.6157, 0.3534], ["Si", 0.0017, 0.2509, 0.3133], ["Si", 0.2493, 0.9995, 0.311], ["Si", 0.9981, 0.7471, 0.3116], ["Si", 0.2496, 0.4972, 0.3129], ["Si", 0.5057, 0.2535, 0.3115], ["Si", 0.7526, 0.003, 0.3108], ["Si", 0.5003, 0.7482, 0.3114], ["Si", 0.7525, 0.4999, 0.3134], ["Si", 0.125, 0.125, 0.272], ["Si", 0.375, 0.375, 0.272], ["Si", 0.125, 0.625, 0.272], ["Si", 0.375, 0.875, 0.272], ["Si", 0.625, 0.125, 0.272], ["Si", 0.875, 0.375, 0.272], ["Si", 0.625, 0.625, 0.272], ["Si", 0.875, 0.875, 0.272], ["Si", 0.0, 0.0, 0.2331], ["Si", 0.25, 0.25, 0.2331], ["Si", 0.0, 0.5, 0.2331], ["Si", 0.25, 0.75, 0.2331], ["Si", 0.5, 0.0, 0.2331], ["Si", 0.75, 0.25, 0.2331], ["Si", 0.5, 0.5, 0.2331], ["Si", 0.75, 0.75, 0.2331], ["Si", 0.125, 0.375, 0.1943], ["Si", 0.375, 0.125, 0.1943], ["Si", 0.125, 0.875, 0.1943], ["Si", 0.375, 0.625, 0.1943], ["Si", 0.625, 0.375, 0.1943], ["Si", 0.875, 0.125, 0.1943], ["Si", 0.625, 0.875, 0.1943], ["Si", 0.875, 0.625, 0.1943], ["Si", 0.0, 0.25, 0.1554], ["Si", 0.25, 0.0, 0.1554], ["Si", 0.0, 0.75, 0.1554], ["Si", 0.25, 0.5, 0.1554], ["Si", 0.5, 0.25, 0.1554], ["Si", 0.75, 0.0, 0.1554], ["Si", 0.5, 0.75, 0.1554], ["Si", 0.75, 0.5, 0.1554], ["Si", 0.125, 0.125, 0.1166], ["Si", 0.375, 0.375, 0.1166], ["Si", 0.125, 0.625, 0.1166], ["Si", 0.375, 0.875, 0.1166], ["Si", 0.625, 0.125, 0.1166], ["Si", 0.875, 0.375, 0.1166], ["Si", 0.625, 0.625, 0.1166], ["Si", 0.875, 0.875, 0.1166], ["Si", 0.9947, 0.0073, 0.0779], ["Si", 0.2459, 0.2528, 0.0782], ["Si", 0.996, 0.5053, 0.0762], ["Si", 0.2495, 0.7498, 0.0764], ["Si", 0.5013, 0.9974, 0.0762], ["Si", 0.7465, 0.2525, 0.0763], ["Si", 0.4958, 0.5001, 0.0773], ["Si", 0.749, 0.7538, 0.0771], ["Si", 0.1249, 0.3811, 0.0379], ["Si", 0.3683, 0.1238, 0.0399], ["Si", 0.1176, 0.8786, 0.0403], ["Si", 0.3756, 0.6257, 0.0362], ["Si", 0.6174, 0.3745, 0.0374], ["Si", 0.8709, 0.1303, 0.0359], ["Si", 0.6253, 0.8729, 0.0351], ["Si", 0.8711, 0.6322, 0.0365], ["Si", 0.0146, 0.2461, 0.9986], ["Si", 0.2145, 0.0279, 0.0025], ["Si", 0.985, 0.776, 0.9981], ["Si", 0.2752, 0.4738, 0.998], ["Si", 0.4746, 0.2562, 0.9995], ["Si", 0.7789, 0.9748, 0.9974], ["Si", 0.512, 0.7331, 0.9954], ["Si", 0.7159, 0.5292, 0.0009], ["Zn", 0.8155, 0.3465, 0.7073], ["O", 0.8805, 0.5557, 0.7515], ["Zn", 0.2339, 0.3388, 0.6708], ["Hf", 0.7138, 0.5487, 0.7817], ["O", 0.0717, 0.9087, 0.6428], ["Zn", 0.393, 0.2094, 0.4694], ["N", 0.1389, 0.5877, 0.6281], ["Zn", 0.5628, 0.9363, 0.8519], ["O", 0.3395, 0.6792, 0.815], ["Zn", 0.3331, 0.3065, 0.5872], ["N", 0.9966, 0.5301, 0.5324], ["O", 0.7639, 0.2598, 0.4367], ["Zn", 0.2951, 0.9762, 0.4409], ["Zn", 0.657, 0.1712, 0.932], ["O", 0.9002, 0.9937, 0.8156], ["O", 0.2413, 0.4861, 0.8675], ["O", 0.7938, 0.2459, 0.5318], ["Zn", 0.5128, 0.3496, 0.7853], ["Hf", 0.4108, 0.5382, 0.8437], ["Hf", 0.6553, 0.3642, 0.8552], ["N", 0.8831, 0.8748, 0.9769], ["Zn", 0.9919, 0.2353, 0.6274], ["Zn", 0.4443, 0.9986, 0.9497], ["Zn", 0.3936, 0.5064, 0.4818], ["O", 0.0413, 0.2582, 0.4935], ["N", 0.2281, 0.238, 0.9025], ["O", 0.9245, 0.3719, 0.5982], ["Zn", 0.4, 0.2539, 0.9184], ["Zn", 0.036, 0.6767, 0.9114], ["O", 0.6354, 0.8078, 0.4964], ["O", 0.6895, 0.7016, 0.4201], ["Zn", 0.3209, 0.5666, 0.6313], ["N", 0.7284, 0.5039, 0.8919], ["Zn", 0.4503, 0.7954, 0.9051], ["O", 0.7812, 0.9103, 0.7398], ["Zn", 0.1749, 0.0386, 0.7748], ["N", 0.8653, 0.8262, 0.5721], ["Zn", 0.3826, 0.812, 0.678], ["Zn", 0.9368, 0.1222, 0.5185], ["Zn", 0.0863, 0.5348, 0.8417], ["Zn", 0.0804, 0.4879, 0.5852], ["Zn", 0.703, 0.166, 0.4838], ["N", 0.2698, 0.1552, 0.4305], ["Zn", 0.0535, 0.1796, 0.7132], ["O", 0.6226, 0.01, 0.6668], ["Zn", 0.9792, 0.7155, 0.5449], ["O", 0.1369, 0.6259, 0.3987], ["O", 0.2007, 0.1971, 0.7509], ["O", 0.5336, 0.5542, 0.5125], ["N", 0.1934, 0.364, 0.56], ["Zn", 0.4654, 0.5953, 0.7246], ["N", 0.3695, 0.9713, 0.6557], ["Zn", 0.7339, 0.8927, 0.5381], ["O", 0.1151, 0.1353, 0.9881], ["Zn", 0.7499, 0.1396, 0.5743], ["O", 0.8819, 0.4714, 0.6739], ["O", 0.8885, 0.7664, 0.8914], ["O", 0.0066, 0.495, 0.899], ["O", 0.6127, 0.6632, 0.7478], ["O", 0.0789, 0.7273, 0.9644], ["Zn", 0.5165, 0.144, 0.5447], ["O", 0.0005, 0.7728, 0.4871], ["Zn", 0.1961, 0.7771, 0.8373], ["O", 0.4453, 0.6463, 0.6688], ["Zn", 0.8903, 0.0385, 0.7575], ["O", 0.3037, 0.3571, 0.484], ["N", 0.8707, 0.8703, 0.4074], ["Zn", 0.272, 0.3019, 0.8545], ["Hf", 0.1405, 0.4209, 0.5028], ["Zn", 0.7911, 0.4383, 0.6274], ["Zn", 0.3197, 0.9965, 0.8593], ["N", 0.573, 0.4886, 0.8172], ["O", 0.0553, 0.9991, 0.7342], ["N", 0.198, 0.9662, 0.8238], ["O", 0.6319, 0.4999, 0.6105], ["Zn", 0.5485, 0.0793, 0.7809], ["Zn", 0.6076, 0.6338, 0.6496], ["O", 0.3469, 0.3552, 0.8092], ["O", 0.6301, 0.0087, 0.5717], ["O", 0.3385, 0.7432, 0.7307], ["Zn", 0.9511, 0.6042, 0.4782], ["O", 0.1984, 0.7442, 0.8968], ["O", 0.0006, 0.0231, 0.9013], ["N", 0.7515, 0.7249, 0.665], ["O", 0.6678, 0.3047, 0.6668], ["Zn", 0.9592, 0.967, 0.5967], ["Zn", 0.2747, 0.667, 0.5484], ["O", 0.8119, 0.0148, 0.4965], ["N", 0.4267, 0.8158, 0.9627], ["O", 0.677, 0.3937, 0.7445], ["N", 0.0151, 0.4724, 0.4431], ["Zn", 0.1813, 0.761, 0.4752], ["Zn", 0.9003, 0.9026, 0.4624], ["Zn", 0.9098, 0.8108, 0.8257], ["Zn", 0.7587, 0.2524, 0.7773], ["Zn", 0.854, 0.6335, 0.701], ["Zn", 0.7786, 0.645, 0.8662], ["Zn", 0.0458, 0.8737, 0.6968], ["O", 0.8114, 0.4076, 0.8139], ["O", 0.3694, 0.3923, 0.6396], ["Zn", 0.4094, 0.7981, 0.7807], ["N", 0.6136, 0.6234, 0.9774], ["O", 0.2219, 0.5093, 0.9553], ["O", 0.4742, 0.9463, 0.4266], ["Hf", 0.8546, 0.9284, 0.9176], ["Zn", 0.1091, 0.1719, 0.4515], ["O", 0.1487, 0.7829, 0.5622], ["O", 0.2454, 0.9873, 0.9575], ["Zn", 0.0139, 0.6655, 0.7681], ["N", 0.901, 0.2317, 0.7429], ["Zn", 0.8087, 0.7673, 0.6172], ["Zn", 0.4607, 0.0567, 0.6943], ["O", 0.3771, 0.3664, 0.9863], ["O", 0.738, 0.0321, 0.9549], ["Zn", 0.8803, 0.3969, 0.5419], ["Zn", 0.86, 0.3954, 0.4497], ["O", 0.3821, 0.3632, 0.4024], ["Zn", 0.1192, 0.7575, 0.6176], ["O", 0.2626, 0.9141, 0.4934], ["O", 0.7932, 0.4481, 0.9697], ["Zn", 0.2968, 0.5947, 0.9127], ["N", 0.0449, 0.6965, 0.8199], ["N", 0.4473, 0.9701, 0.8921], ["Zn", 0.0562, 0.5145, 0.6713], ["Zn", 0.0477, 0.0099, 0.8484], ["N", 0.5331, 0.9121, 0.7975], ["Zn", 0.2437, 0.8025, 0.9522], ["Zn", 0.1598, 0.9445, 0.5344], ["Zn", 0.6692, 0.8237, 0.7737], ["Zn", 0.2078, 0.0452, 0.6519], ["Zn", 0.73, 0.1402, 0.6568], ["N", 0.5298, 0.125, 0.4918], ["N", 0.1713, 0.4567, 0.7112], ["O", 0.7631, 0.2563, 0.8973], ["O", 0.0205, 0.0326, 0.4327], ["Hf", 0.2399, 0.3681, 0.76], ["O", 0.0396, 0.7067, 0.7137], ["O", 0.855, 0.1163, 0.6192], ["O", 0.6243, 0.1141, 0.4009], ["Hf", 0.6353, 0.6388, 0.4705], ["N", 0.6402, 0.1983, 0.8144], ["Zn", 0.5406, 0.3378, 0.6254], ["O", 0.7795, 0.5357, 0.4783], ["Zn", 0.5046, 0.0325, 0.6172], ["O", 0.3946, 0.6256, 0.5838], ["O", 0.7257, 0.9683, 0.8779], ["N", 0.0513, 0.0592, 0.5578], ["O", 0.2385, 0.598, 0.4978], ["N", 0.5022, 0.1748, 0.9574], ["Hf", 0.8581, 0.4015, 0.9207], ["O", 0.1061, 0.4245, 0.7961], ["O", 0.9904, 0.2982, 0.9549], ["Zn", 0.7573, 0.0837, 0.8377], ["Zn", 0.1408, 0.3836, 0.9218], ["Zn", 0.5495, 0.9519, 0.4781], ["O", 0.259, 0.8042, 0.4262], ["O", 0.4879, 0.3519, 0.879], ["Zn", 0.1408, 0.106, 0.9261], ["Zn", 0.2104, 0.6282, 0.7189], ["N", 0.4757, 0.2034, 0.5937], ["O", 0.76, 0.7082, 0.8144], ["N", 0.4627, 0.6268, 0.8924], ["Zn", 0.9509, 0.3855, 0.7752], ["N", 0.1239, 0.1991, 0.6614], ["Zn", 0.1289, 0.2075, 0.5598], ["Zn", 0.5397, 0.5534, 0.5655], ["O", 0.4213, 0.423, 0.7382], ["Zn", 0.7156, 0.8791, 0.6904], ["Zn", 0.5478, 0.3203, 0.7108], ["O", 0.5039, 0.1609, 0.7337], ["Zn", 0.5972, 0.575, 0.9245], ["O", 0.5041, 0.5377, 0.4361]]}, "definitions": "The barrier for holes is the channel's valence edge less the insulator's, and that for electrons is the insulator's conduction edge less the channel's. By our own rule, the glass's valence edge passes over one filled level for every 20 anions, which in oxides usually puts it 0.2 to 0.7 eV under the highest, and with nitrogen can put it further. Its conduction edge passes over up to as many empty levels that are spread over fewer than ten atoms.", "notes_on_the_results": {"why_null": "Most of this design's stacks have no gap, so charge can cross their interfaces and pin the line-up. The mean barriers are left null, as are those of each stack with no gap."}, "run_times": ["r²SCAN and HSE06 on the channel's crystal in our DFT code (8 atoms): 26 s on 16 vCPUs (Intel Xeon).", "melt, quench and vibrations of the glass with PET-MAD, 6 runs (137 atoms): 4,224 to 4,928 s each on 4 vCPUs (AMD EPYC).", "r²SCAN relaxation of the glass in our DFT code, 6 runs (137 atoms): 368 to 1,154 s each on 16 vCPUs (AMD EPYC, Intel Xeon).", "levels of the glass in our DFT code, once with HSE06 and twice with dielectric-dependent PBE0, 6 runs (137 atoms): 830 to 1,463 s each on 16 vCPUs (AMD EPYC, Intel Xeon).", "melt and quench of the insulator on the channel with PET-MAD, 10 runs (260 atoms): 600 to 1,435 s each on 16 vCPUs (AMD EPYC, Intel Xeon).", "r²SCAN relaxation of the stack in our DFT code, 10 runs (260 atoms): 284 to 438 s each on 16 vCPUs (AMD EPYC, Intel Xeon)."]}